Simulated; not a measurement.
{"formula": "FeB4", "space_group": "Pnnm", "property": "dilute substitutional solute", "of": {"solute": "Si"}, "method": {"name": "r²SCAN supercell, relaxed in a fixed cell and corrected for its strain", "program": "dft", "known_error": "In pure non-magnetic metals, plain r²SCAN missed 22 measured heats of solution by 0.13 eV on average and up to 0.5, 32 changes of volume by 0.6 Å³ and up to 3.8, with transition metals' the worst, and 18 bindings with a vacancy by 0.07 eV and up to 0.2, and all three heats at saturation were 0.3 to 0.7 eV too high; no compound was checked; no magnet was checked in this functional."}, "notes": ["One atom of Si took the place of one of B or Fe in a ferromagnetic supercell of 100 atoms that repeats every 9.2 Å, and the atoms were relaxed in the fixed cell. Each of three unlike sites was calculated.", "An element's sites are numbered in the order in which the structure lists them.", "The remaining notes are on the crystal's structure and ground state.", "The measured crystal that matches it was made under high pressure, and may be only metastable at normal pressure.", "r²SCAN puts the magnetic metals Cr, Fe and Co too low in energy beside many of their compounds, so one that has been made can seem unstable, most of all where that element is among its competing phases."], "caution": "Some of these results are doubtful; see the notes after them.", "values": {"heat_of_solution_from_its_element_eV": null, "heat_of_solution_at_saturation_eV": null, "change_of_volume_Å3_per_solute_atom": null}, "structure": {"cell": {"a": 4.516, "b": 5.251, "c": 2.997}, "sites": [["Fe", "2a", 0, 0, 0], ["B", "4g", 0.1618, 0.3731, 0], ["B", "4g", 0.2478, 0.6874, 0]], "relaxed_in": "r²SCAN", "starting_structure": "a measured one from the Crystallography Open Database"}, "ground_state": {"method": "r²SCAN", "program": "dft", "energy_above_hull_meV_per_atom": 14, "magnetic_order": "ferromagnetic", "kind_of_order_is_decided_in_this_method": false}, "notes_on_the_results": {"notes": ["With the Si on Fe, a check fails. It changes the moments of atoms over 5.0 Å away by up to 0.5 μB, so the supercell has left the crystal's magnetic state. So the numbers below are only as calculated, and none counts as a value.", "Its heat of solution on B1 is 2.08 eV, counted from Si (space group Fd-3m). That is for the growth of the host that favours the solute most, with a chemical potential, counted from the element at 0 K, of 0.00 eV for B, in equilibrium with elemental B. The heat would be 2.29 eV on Fe and 2.38 eV on B2, in the growth that favours each. At saturation the heat on B1 is 2.26 eV, with chemical potentials, counted from the elements at 0 K, of −0.17 eV for Si and 0.00 eV for B, in equilibrium with elemental B and solid SiB₃ from the Materials Project. The higher the heat at saturation, the less dissolves.", "With the Si on B1, relaxing moves the nearest atoms: 5 B by 0.09 to 0.21 Å outwards. The Si ends 0.03 Å off the site, and as nearest neighbours has 5 B at 1.89 to 2.07 Å and 1 Fe at 2.18 Å. By the cell's stress and the host's bulk modulus, each atom of Si would swell the crystal by 8.2 Å³, or 115% of a mean atom's volume. For the fixed cell's strain, 0.06 eV has been taken off its energy there. For a large misfit, larger cells changed the heats by up to 0.2 eV in our three tests, and may change them by more. The Si has next to no moment. It changes the crystal's net moment by +1.33 μB.", "On B2 the Si would change the volume by +8.5 Å³, and has 4 B at 1.93 to 2.11 Å and 3 Fe at 2.15 to 2.21 Å.", "No site between the atoms was calculated. Each cell was relaxed again after the Si had been pushed 0.3 Å off its place, so that no symmetry could hold it. That gained no more than 0.02 eV. A lower form may still have been missed. Zero-point motion and the entropy of vibrations are left out.", "The remaining notes are on the crystal's structure and ground state.", "The magnetic order is undecided, since the lowest states are too close to rank with confidence. DFT often gives a metal weak moments that the real one lacks, so this one's may not be real."]}, "run_times": {"this_property": ["Choice of a supercell: 2 s on 16 vCPUs (AMD EPYC).", "r²SCAN single point (10 atoms, 1,920 k-points, spin-polarised): 48 s on 16 vCPUs (AMD EPYC).", "r²SCAN single point, 5 runs (spin-polarised): from 42 s (10 atoms, 1,920 k-points) to 10 min (100 atoms, 192 k-points) on 16 vCPUs (AMD EPYC), summing to 27 min.", "r²SCAN relaxation in a fixed cell, 9 runs (100 atoms, 24 k-points, spin-polarised): from 91 s (9 steps) to 3.0 min (8 steps) on 16 vCPUs (AMD EPYC), summing to 20 min.", "Together these used 13 vCPU-hours.", "Its runs, timed or not, include those on the perfect crystal, but not any shared ones behind its elements' energies and its competing phases."]}}